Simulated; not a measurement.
{"formula": "Co2Si", "space_group": "Pnma", "property": "a calculation that gave no result", "of": "relaxed structure and ground state", "method": {"name": "r²SCAN-L", "program": "VASP 6.6.1", "in_general": "The crystal is relaxed with density functional theory in VASP, a plane-wave PAW code, using r²SCAN-L, a meta-GGA functional that takes the density's Laplacian in place of the orbitals' kinetic energy, with spin. DFT starts from a learned potential's guess (PET-MAD or PET-OMat) where that lies near the starting structure, and from the starting structure too where the guess goes far. A few collinear magnetic orders are tried wherever a moment survives, and the relaxation keeps the starting symmetry unless such an order lowers it. All this is at 0 K, for perfectly ordered crystals, without zero-point energy, spin–orbit coupling, a Hubbard U or long-range dispersion forces. VASP gives the energies, forces and stresses, and our own optimiser moves the atoms and the cell, with the stress corrected for the finite cutoff. With moments it converges badly in VASP at these settings. In our tests on 16 small magnets a tenth of its runs failed, and only four crystals had a result after four or more hours on 16 CPUs. Four elements that it doesn't take here converged in it to energies that seem too low by over 0.1 eV per atom, and a compound could do the same."}, "notes": ["Its times may leave out other runs that it had begun."], "structure": {"relaxed_in": null, "starting_structure": "a measured one from the Crystallography Open Database", "before_relaxation": {"space_group": "Pnma", "cell": {"a": 4.918, "b": 3.738, "c": 7.109}, "sites": [["Co", "4c", 0.038, 0.25, 0.218], ["Co", "4c", 0.174, 0.25, 0.562], ["Si", "4c", 0.202, 0.25, 0.889]]}}, "notes_on_the_results": {"notes": ["The electrons settled in another state when the bands were calculated."]}, "run_times": {"this_calculation": ["VASP, r²SCAN-L single point, 2 runs (12 atoms, light settings): 3.6 min (180 k-points) and 25 min (36 k-points, spin-polarised) on 4 vCPUs (Intel Xeon).", "VASP, r²SCAN-L single point, 19 runs (spin-polarised): from 3.2 min (12 atoms, 180 k-points, light settings) to 2.4 h (24 atoms, 90 k-points, light settings) on 16 vCPUs, summing to 11 h.", "VASP, r²SCAN-L single point, 3 runs (24 atoms, 200 k-points, spin-polarised): 2.2 to 2.7 h each on 32 vCPUs (AMD EPYC), summing to 7.2 h.", "The learned potential PET-OMat, finite-difference Hessian to precondition DFT's relaxation, 6 runs: from 8 s (12 atoms) to 16 s (24 atoms) on 4 vCPUs, summing to 81 s.", "VASP, r²SCAN-L relaxation (12 atoms, 144 k-points, spin-polarised, 4 steps): 52 min on 16 vCPUs (AMD EPYC).", "VASP, r²SCAN-L relaxation, 3 runs (spin-polarised): from 3.3 h (24 atoms, 72 k-points, 5 steps) to 4.7 h (12 atoms, 360 k-points, 15 steps) on 32 vCPUs (AMD EPYC), summing to 12 h.", "VASP, r²SCAN-L relaxation, unfinished, 2 runs (24 atoms, spin-polarised): 10 h (72 k-points) and 10 h (200 k-points) on 32 vCPUs.", "VASP, r²SCAN-L relaxation, with its SCF unconverged, 2 runs (24 atoms, 72 k-points, spin-polarised): 5.6 to 8.3 h each on 32 vCPUs (AMD EPYC).", "VASP, check of an input that wasn't run, unfinished: 2 s on 32 vCPUs (AMD EPYC).", "VASP, r²SCAN-L single point with band energies, 3 runs (12 atoms, 400 k-points, bands at 180 k-points, spin-polarised): 38 to 41 min each on 32 vCPUs (AMD EPYC), summing to 2.0 h.", "Together these used 1962 vCPU-hours."]}}